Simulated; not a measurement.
{"formula": "ZrFe2", "space_group": "Fd-3m", "property": "the elastic constants, and the bulk, shear and Young's moduli", "method": {"name": "small strains, starting from the crystal as relaxed in r²SCAN+D4", "program": "our DFT code", "run_in": "r²SCAN+D4", "as_run": ["Our DFT code strained the relaxed crystal, in r²SCAN+D4."], "in_general": "The cell is strained slightly along each independent direction, its atoms are relaxed, and the elastic constants are read from the stresses, in the ground state's own method and magnetic order. The moduli are Hill's means for a dense polycrystal at 0 K. They say how a perfect crystal gives at first, and nothing of when it yields or breaks. Our DFT code, VASP or ABINIT gives the forces and stresses, and our own scripts fit the constants to them. Outside our DFT code they also relax the atoms, and they correct VASP's stress for its cutoff."}, "notes": ["Our DFT code strained the relaxed crystal, in r²SCAN+D4."], "values": {"bulk_modulus_in_GPa": 136, "shear_modulus_in_GPa": 86, "Young's_modulus_in_GPa": 213}, "structure": {"origin_choice": 2, "cell": {"a": 7.085}, "sites": [["Zr", "8a", 0.125, 0.125, 0.125], ["Fe", "16d", 0.5, 0.5, 0.5]], "relaxed_in": "r²SCAN+D4", "starting_structure": "a measured one from the Crystallography Open Database"}, "notes_on_the_results": {"notes": ["Elastic constants in GPa (atoms relaxed under strains of about 2%): C₁₁ = 233, C₁₂ = 88.0, C₄₄ = 96.0.", "A polycrystal, by Hill's mean: bulk modulus 136 GPa, shear modulus 85.8 GPa, Young's modulus 213 GPa, Poisson's ratio 0.24.", "A scan of these strained cells with the program dftd4 found no sharp step in D4."]}, "run_times": {"this_calculation": ["Our DFT code, r²SCAN+D4 relaxation in a fixed cell for the elastic constants, 3 runs (6 atoms, 14×14×14 k-mesh, spin-polarised): from 24 s (1 step) to 2.2 min (3 steps) on 16 vCPUs (AMD EPYC), summing to 4.1 min.", "dftd4, D4 dispersion coefficients under strain (6 atoms): 1 s on 4 vCPUs (Intel Xeon).", "Together these used 66 vCPU-minutes."]}}